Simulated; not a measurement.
{"formula": "Ba2Au3Ga4Al", "space_group": "P-4m2", "property": "Mössbauer parameters", "of": {"nucleus": "197Au"}, "method": {"name": "r²SCAN", "program": "dft", "known_error": "Those of linear gold(I) were 11 to 38% too small, and those of square-planar gold(III) up to 1.9 mm/s off, most of all where the measured one is near zero."}, "notes": ["Spin–orbit coupling is left out, which can move the gradients at and beside Au. In our tests it moved some heavy elements' by next to nothing, and Bi's in Bi₂Se₃ by over half.", "The line was fitted to shifts from −1.47 to +2.45 mm/s, so one outside that range may be further off."], "caution": "Some of these results are doubtful; see the notes after them.", "structure": {"cell": {"a": 4.527, "c": 11.061}, "sites": [["Ba", "2g", 0, 0.5, 0.2529], ["Au", "1a", 0, 0, 0], ["Au", "2g", 0, 0.5, 0.6248], ["Ga", "1c", 0.5, 0.5, 0.5], ["Ga", "1d", 0, 0, 0.5], ["Ga", "2g", 0, 0.5, 0.8691], ["Al", "1b", 0.5, 0.5, 0]], "relaxed_in": "r²SCAN", "starting_structure": "a calculated one from the Alexandria database"}, "values": {"sites": {"Au1": {"isomer_shift_mm_per_s": null, "quadrupole_splitting_mm_per_s": 0.16, "Vzz_1e21_V_per_m2": 1.5, "asymmetry": 0, "Vzz_axis": "along c"}, "Au2": {"isomer_shift_mm_per_s": null, "quadrupole_splitting_mm_per_s": -0.44, "Vzz_1e21_V_per_m2": -3.81, "asymmetry": 0.73, "Vzz_axis": "along c (towards a neighbouring Ga)"}}}, "ground_state": {"method": "r²SCAN", "program": "dft", "energy_above_hull_meV_per_atom": 58, "magnetic_order": "none"}, "notes_on_the_results": {"notes": ["The parameters are for atoms at rest. Velocities are for the γ ray of 77.3 keV. The splitting has the sign of eQVzz, for the ground level's tabulated quadrupole moment Q of +547 mb (Stone, IAEA, INDC(NDS)-0833, 2021). A site's number counts its element's sites in the structure's order.", "At Au1 the isomer shift comes out as +3.32 mm/s.", "At Au1, a coarser mesh of k-points changes the quadrupole splitting by 0.04 mm/s.", "At Au2 the isomer shift comes out as +4.68 mm/s.", "At Au2, a coarser mesh of k-points changes the quadrupole splitting by 0.04 mm/s.", "By Löwdin's projections in the DFT code, Au1's d orbitals hold 9.60 electrons, and dxy + dx²−y² − (dxz + dyz)/2 − dz² is 0.00, with z along the axis of Vzz; Au2's d orbitals hold 9.56 electrons, and dxy + dx²−y² − (dxz + dyz)/2 − dz² is −0.02, with z along the axis of Vzz. These counts move charge from anions to cations, so they compare only between sites with like neighbours, and to about 0.03 electron. A positive imbalance makes Vzz more positive, but uneven p orbitals, which aren't counted, often outweigh it.", "The isomer shift is against a source in Pt, from the density at the nucleus by a straight line that is fitted to the measured shifts of 12 sites. It misses those by nearly a fifth of their range, so the shift isn't given as a value."]}, "run_times": {"this_property": ["r²SCAN single point with electric field gradients (10 atoms, 1,690 k-points): 98 s on 4 vCPUs (Intel Xeon).", "r²SCAN single point with electric field gradients on a coarser k-mesh as a check (10 atoms, 784 k-points): 78 s on 4 vCPUs (Intel Xeon).", "r²SCAN single point (10 atoms, 384 k-points): 38 s on 4 vCPUs (AMD EPYC).", "Together these used 14 vCPU-minutes."]}}